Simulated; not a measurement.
{"formula": "MgGe2O5", "space_group": "P-1", "property": "point defect", "of": {"defect": "Li on Mg's site"}, "method": {"name": "r²SCAN supercell at one k-point, searched from several starting structures in PBEsol, relaxed in VASP, given its energies by single points in our DFT code, corrected for its size, and set against HSE06's band edges", "program": "VASP 6.6.1 for the supercells' structures, with our DFT code for their energies, our DFT code for the band edges and the permittivity, and pydefect 0.10.1 for the correction", "known_error": "Twenty-four acceptors' levels were 0.26 eV from measured ones on average, and mostly too deep, and localised holes were up to 0.8 eV too deep; formation energies were 0.5 eV off for Schottky and Frenkel pairs, nearly all in halides, and a like calculation of neutral oxygen vacancies was 0.8 eV off. All those tests but the oxygen vacancies' had VASP's energies for the supercells, and not our DFT code's. The cells weren't relaxed again in our DFT code, which would usually change the energies only slightly. A capture's relaxation and emission peak are more sensitive to that."}, "notes": ["Charges from +1 to −1 were calculated, in a supercell of 80 atoms whose images lie 9.6 Å apart. There, at one mean-value k-point, away from Γ, VASP relaxed nine defect structures with PBEsol, and then, with r²SCAN, the best at each charge that the defect held. A relaxation stops, often at its first step in the second functional, once it is predicted to gain under 4 meV more in the first or 8 meV in the second, and that gain is counted. One that runs out of steps may have up to 50 meV left. The size correction (after Kumagai and Oba) uses a static permittivity of 10.5 to 12.9 by axis.", "The remaining notes are on the crystal's structure and ground state.", "The gap in r²SCAN is typically 20 to 30% too narrow, by our tests."], "caution": "Some of these results are doubtful; see the notes after them.", "values": {"host_band_gap_eV": 4.66, "stable_charges": [0, -1], "further_charges_may_be_stable": true, "transition_levels": [{"charges": "0/-1", "above_valence_band_eV": 1.45, "below_conduction_band_eV": 3.21, "kind": "hole localised at the defect"}], "formation_energy_with_fermi_level_at_valence_band_top_eV": {"0": 1.44, "-1": 2.88}, "formation_energy_with_fermi_level_in_mid_gap_eV": 0.55, "growth_for_these_energies": {"favours_the_defect": "most", "chemical_potentials_from_elements_at_0_K_eV": {"Li": -3.12, "Mg": -5.2}, "in_equilibrium_with": ["the phases into which the crystal would decompose, in its place", "O₂ gas at 1000 K and 1 bar", "solid GeO₂ from the Materials Project", "solid MgGeO₃ from the Materials Project", "solid Li₄Ge₅O₁₂ from the Materials Project"]}, "unpaired_electrons": {"0": 1, "-1": 0}, "capture_of_a_carrier": {"charge_before": 0, "captures": "electron", "zero_phonon_line_eV": 3.21, "relaxation_energy_eV": 1.2, "mean_phonon_energy_meV": 63, "huang_rhys_factor": 19.0, "classical_barrier_to_nonradiative_capture_eV": 0.85, "emission_peak_if_radiative_eV": 2.01, "emission_width_at_300_K_eV": 0.71}}, "structure": {"cell": {"a": 5.081, "b": 5.491, "c": 6.727, "alpha": 105.87, "beta": 97.64, "gamma": 111.55}, "sites": [["Mg", "2i", 0.3628, 0.7321, 0.2604], ["Ge", "1a", 0, 0, 0], ["Ge", "1b", 0, 0, 0.5], ["Ge", "2i", 0.3083, 0.678, 0.7593], ["O", "2i", 0.0087, 0.356, 0.1507], ["O", "2i", 0.1215, 0.9542, 0.2504], ["O", "2i", 0.2847, 0.8559, 0.5776], ["O", "2i", 0.3122, 0.359, 0.6218], ["O", "2i", 0.408, 0.1965, 0.0045]], "relaxed_in": "r²SCAN", "starting_structure": "a guess, made by putting other elements into another crystal's structure, and relaxing or resizing it with learned potentials"}, "ground_state": {"method": "r²SCAN", "program": "our DFT code", "energy_above_hull_meV_per_atom": 33, "magnetic_order": "none"}, "notes_on_the_results": {"notes": ["Aligned by the mean electrostatic potential, HSE06's valence-band top lies 0.89 eV below r²SCAN's, and its conduction-band bottom 0.30 eV above r²SCAN's, whose gap is 3.48 eV with the supercell's settings. Unless it is said below, a deep level stays put while those edges move, so its depth changes by that edge's shift.", "The formation energies and levels are from single points in our DFT code with r²SCAN, at the same k-point, on the structures that VASP relaxed: the perfect cell's and the defect's at charges of +1, 0 and −1, and also as the trapped hole distorts it. The elements' energies are our DFT code's too, as the chemical potentials are. The structures, the spins, the orbitals that decide which states count and the relaxation that follows a capture are VASP's. So are r²SCAN's own gap and band edges above, and the energy by which the perfect crystal traps a carrier, which therefore compares only roughly with the energies here.", "At the level (0/−1) the hole is localised on a single O (one with 2 Ge and 1 Li neighbours). Its energy is taken from the orbital that it empties, in the distorted cell with that orbital filled, since r²SCAN would spread it out, and moves with the valence-band top from r²SCAN to HSE06. It isn't known whether the defect can turn positive, since no starting structure put a second hole into the first one's distortion.", "At a charge of −1, it has 6 O at 1.98 to 2.42 Å, where Mg had 6 O at 2.02 to 2.30 Å. At a charge of 0 the defect has the localised hole. 76% of its orbital is on one O, with 7% on another O nearby. The first O's 2 bonds to Ge, of 1.82 to 1.85 Å, lengthen by 0.08 Å, and its bond to Li, of 2.01 Å, lengthens by 0.13 Å.", "These energies put the crystal 33 meV per atom above its competing phases of other formulas, so it is taken as level with them, which narrows the chemical potentials' range or fixes them.", "At a charge of 0 the defect can capture an electron from the conduction-band bottom, which frees 3.21 eV. The atoms then move, by 2.2 amu^½ Å in mass-weighted distance, and give 1.20 eV to phonons, so the emission peaks at 2.01 eV. Of that relaxation, 0.38 eV is the correction for the cell's size, mostly for the ions' polarisation beyond it. The motion and its forces are only those within the cell. By the forces that set off that motion, the phonons' mean energy is 63 meV, and so the Huang–Rhys factor is 19. That makes the band 0.65 eV wide at half its height in the cold, and 0.71 eV at 300 K. The two states' parabolas cross 0.85 eV up, which is the classical barrier to capture without light. Any error in HSE06's gap passes into these energies. Stiff modes rule the phonons' mean energy, so the Huang–Rhys factor is a lower bound. In our tests in GaN, this method's emission peaks were 0.15 to 0.9 eV too low.", "By this method a hole also traps itself in the perfect crystal, by 0.91 eV, so no more than the rest of its depth binds it to the defect.", "O₂ is taken as no richer than at 1000 K and 1 bar, and all else is at 0 K. With the Fermi level less than 1.78 eV below the conduction-band bottom its energy is below zero, so it would form until it had pushed the Fermi level back.", "Only the nearest neighbours are listed, so longer bonds may be left out. HSE06 often makes so wide a gap too narrow, by a few tenths of an eV or, in the widest, by over 2 eV, so levels may lie further from one edge or both than is given, and one just inside the true gap may be missed. The edges' error also passes into the formation energies of charged states, and of those with a shallow or localised carrier.", "The remaining notes are on the crystal's structure and ground state.", "Learned potentials relaxed some other structures of this formula and put them higher, and DFT didn't calculate them, so one may still be lower."]}, "run_times": {"this_property": ["Our DFT code, r²SCAN single point (16 atoms, 60 k-points): 7 s on 4 vCPUs (AMD EPYC).", "Our DFT code, HSE06 single point with band energies (16 atoms, 48 k-points, bands at 1 k-point): 63 s on 16 vCPUs (AMD EPYC).", "Our DFT code, r²SCAN single point with band energies (16 atoms, 120 k-points, bands at 4 k-points): 7 s on 16 vCPUs (AMD EPYC).", "Our DFT code, r²SCAN DFPT Γ-point phonons, permittivity and Born charges with their ground state (16 atoms, 60 k-points, further k-points of its own for the field's response): 37 s on 16 vCPUs (AMD EPYC).", "pydefect, finite-size charge corrections, 20 runs: 2 to 4 s each on 4 vCPUs, summing to 55 s.", "Our DFT code, r²SCAN single point, 5 runs (80 atoms, 1 k-point): from 17 s (charged cell) to 72 s (spin-polarised) on 4 vCPUs (Intel Xeon), summing to 3.3 min.", "Our DFT code, r²SCAN single point with band energies (16 atoms, 120 k-points, bands at 15 k-points): 75 s on 4 vCPUs (Intel Xeon).", "Its runs, timed or not, include those on the perfect crystal, and any on an element, but not those behind its hull of competing phases."]}}